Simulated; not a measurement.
{"formula": "Ta5Ge3", "space_group": "I4/mcm", "property": "relaxed structure and ground state", "method": {"name": "PBE", "program": "VASP 6.6.1", "in_general": "The crystal is relaxed with density functional theory in VASP, a plane-wave PAW code, using PBE, a GGA functional, with spin. DFT starts from a learned potential's guess (PET-MAD or PET-OMat) where that lies near the starting structure, and from the starting structure too where the guess goes far. A few collinear magnetic orders are tried wherever a moment survives, and the relaxation keeps the starting symmetry unless such an order lowers it. All this is at 0 K, for perfectly ordered crystals, without zero-point energy, spin–orbit coupling, a Hubbard U or long-range dispersion forces. VASP gives the energies, forces and stresses, and our own optimiser moves the atoms and the cell, with the stress corrected for the finite cutoff."}, "values": {"volume_Å3_per_atom": 16.81, "density_g_per_cm3": 13.87, "formation_energy_eV_per_atom": -0.357, "band_gap_eV": 0.0, "magnetic_order": "none"}, "structure": {"cell": {"a": 6.667, "c": 12.101}, "sites": [["Ta", "4c", 0, 0, 0], ["Ta", "16l", 0.1603, 0.6603, 0.1545], ["Ge", "4a", 0, 0, 0.25], ["Ge", "8h", 0.3634, 0.8634, 0]], "relaxed_in": "PBE", "starting_structure": "a calculated one from the Materials Project", "before_relaxation": {"space_group": "I4/mcm", "cell": {"a": 6.635, "c": 12.017}, "sites": [["Ta", "4c", 0, 0, 0], ["Ta", "16l", 0.1608, 0.6608, 0.1538], ["Ge", "4a", 0, 0, 0.25], ["Ge", "8h", 0.3641, 0.8641, 0]]}}, "notes_on_the_results": {"notes": ["Relaxed Ta₅Ge₃: space group I4/mcm, 16 atoms in the primitive cell, 16.81 Å³ per atom, 13.87 g/cm³", "Neighbours: Ta1 has 6 Ge (4 at 2.59 and 2 at 3.03 Å) and 8 Ta at 3.13 Å. Ta2 has 5 Ge (1 at 2.68, 2 at 2.73 and 2 at 2.76 Å) and 10 Ta (6 at 2.86 to 3.15 and 4 at 3.54 Å). Ge1 has 10 Ta (8 at 2.76 and 2 at 3.03 Å). Ge2 has 1 Ge at 2.58 Å and 8 Ta (2 at 2.59, 2 at 2.68 and 4 at 2.73 Å).", "Formation energy: −0.357 eV per atom, from bcc Ta (space group Im-3m) and Ge (space group Fd-3m).", "Magnetism: no moments. No lower state came from starting with parallel spins.", "Band gap (PBE): none, so it is a metal. The density of states at the Fermi level, averaged over about 0.1 eV, is 0.44 per eV per atom."]}, "run_times": {"this_calculation": ["VASP, PBE single point, 4 runs (16 atoms): from 43 s (16 k-points, spin-polarised, light settings) to 1.8 min (5×5×5 k-mesh, spin-polarised, light settings) on 32 vCPUs (AMD EPYC), summing to 4.7 min.", "The learned potential PET-OMat, finite-difference Hessian to precondition DFT's relaxation, 2 runs (16 atoms): 11 to 12 s each on 4 vCPUs (AMD EPYC).", "VASP, PBE relaxation, 2 runs (16 atoms): 2.1 min (75 k-points, 3 steps) and 2.6 min (200 k-points, 2 steps) on 32 vCPUs (AMD EPYC).", "VASP, PBE single point with band energies (16 atoms, 200 k-points, bands at 61 k-points): 3.2 min on 32 vCPUs (AMD EPYC).", "Together these used 6.8 vCPU-hours."]}}